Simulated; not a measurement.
{"formula": "ZnSe", "space_group": "F-43m", "property": "the electronic and static permittivities, Born charges and optical vibrations at Γ", "method": {"name": "the dielectric response, starting from the crystal as relaxed in revPBE", "program": "our DFT code", "run_in": "revPBE", "as_run": ["Our DFT code calculated the response to a field and the vibrations at Γ by perturbation theory in revPBE, for the relaxed crystal. The k-mesh may be coarse for the vibrations. It wasn't refined further, since a small error in their forces would change the static permittivity by under 4%."], "by_quantity": ["birefringence: revPBE, of the electrons alone, at long wavelengths; in size", "refractive index: revPBE, of the electrons alone, at long wavelengths"], "in_general": "Perturbation theory gives the electronic permittivity and, except in most magnets, the Born charges. Where it can't take the ground state's functional, another stands in. Harmonic vibrations give the ions' part. Against measurements, r²SCAN's electronic permittivity was typically 5% off (HSE06's 2%), at worst 31% high or 66% low, and the top frequency 3%. Across 120 crystals, r²SCAN's static permittivity was typically 4% off below 20, and 21% above. Our DFT code gives the electrons' response and force constants. A repeat uses VASP. Our own scripts take slopes where runs give only forces or Berry phases, impose symmetry and sum rules, find the modes, and apply Gonze and Lee's formulas.", "caveats": ["In our tests r²SCAN's ε∞ was 7% above measurement in GaAs, but 29% in Cu₂O, whose band edge has d states."]}, "notes": ["Our DFT code calculated the response to a field and the vibrations at Γ by perturbation theory in revPBE, for the relaxed crystal. The k-mesh may be coarse for the vibrations. It wasn't refined further, since a small error in their forces would change the static permittivity by under 4%."], "caution": "Some of these results are doubtful; see the notes after them.", "structure": {"cell": {"a": 5.787}, "sites": [["Zn", "4a", 0, 0, 0], ["Se", "4c", 0.25, 0.25, 0.25]], "relaxed_in": "revPBE", "starting_structure": "a measured one from the Crystallography Open Database"}, "values": {"electronic_permittivity": 7.24, "static_permittivity": 11.0, "refractive_index": 2.691, "birefringence": 0, "lowest_optical_vibration_at_Γ_in_cm⁻¹": 187, "highest_vibration_at_Γ_without_the_longitudinal_shift_in_cm⁻¹": 187, "highest_vibration_at_Γ_with_the_longitudinal_shift_in_cm⁻¹": 230}, "notes_on_the_results": {"notes": ["Electronic permittivity ε∞, with the ions held: 7.24. Well below the gap and above the vibrations, the mean gives a refractive index of 2.691. In revPBE, whose gaps are usually too narrow, the least direct gap is only 1.17 eV, so the index and the figures that follow from it may be too large. In our tests r²SCAN's ε∞ was 7% above measurement in GaAs, but 29% in Cu₂O, whose band edge has d states.", "Born charges in e, as means over directions: Zn +2.14, Se −2.14.", "Static permittivity, with the ions free and the cell held: 11.0. The ions' part comes from the vibration at 187 cm⁻¹, whose kinetic energy is 55% Zn and 45% Se.", "Optical vibrations at Γ, without the longitudinal shift, in cm⁻¹: 187* (×3). Those marked * are infrared-active. With the field that a long polar wave brings, the highest frequency in any direction is 230 cm⁻¹."], "on_the_method": {"caveats": ["In revPBE, whose gaps are usually too narrow, the least direct gap is only 1.17 eV, so the index and the figures that follow from it may be too large."]}}, "run_times": {"this_calculation": ["Our DFT code, revPBE DFPT Γ-point phonons, permittivity and Born charges with their ground state (2 atoms, 432 k-points, 2,304-point k-mesh for the field's response in a reduced basis): 2.8 min on 4 vCPUs (Intel Xeon)."]}}